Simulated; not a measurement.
{"formula": "RbTmSnI6", "space_group": "P312", "property": "band gap", "method": {"name": "HSE06, without phonons or spin–orbit coupling, but for the values that name the coupling", "program": "our DFT code", "known_error": "In our tests on six semiconductors with 4f electrons in the core, HSE06's gap was narrower than the measured one, mostly an edge of absorption, by 0.35 eV on average and by up to 0.6."}, "notes": ["HSE06's band edges were sought on its k-mesh, at points where the ground state's bands lie at or near their edges, and where its own levels pointed to a narrower gap. So a place that symmetry doesn't fix is usually taken from those bands, and is only rough.", "Real 4f levels can lie within the gap, and absorb light below it.", "Coordinates of k are in the reciprocal axes of the conventional cell.", "The remaining notes are on the crystal's structure and ground state.", "Tm is calculated as trivalent, with its 4f electrons held in the core, so their moment and levels are left out. Its PAW file is pslibrary's, regenerated with an added f projector that was set by agreement with VASP.", "Tm's empty 4f level may really lie below the conduction band, and narrow the gap.", "The ground state's values with spin–orbit coupling are our DFT code's without it, plus the changes that VASP finds in r²SCAN, since our DFT code can't add it with our PAW files that hold 4f electrons in the core."], "caution": "The crystal's structure or ground state is in some doubt; see the notes after the results.", "values": {"band_gap_eV": 3.58, "gap_type": "direct", "valence_top_at": "near k = (0.67, −0.33, 0.27)", "conduction_bottom_at": "near k = (0.67, −0.33, 0.27)", "least_direct_gap_eV": 3.58, "band_gap_with_spin_orbit_eV": 3.3, "least_direct_gap_with_spin_orbit_eV": 3.3}, "structure": {"cell": {"a": 7.964, "c": 7.529}, "sites": [["Rb", "1a", 0, 0, 0], ["Tm", "1d", "1/3", "2/3", 0.5], ["Sn", "1f", "2/3", "1/3", 0.5], ["I", "6l", 0.0165, 0.3797, 0.266]], "relaxed_in": "r²SCAN+rVV10", "starting_structure": "a calculated one from the Alexandria database"}, "ground_state": {"method": "r²SCAN+rVV10", "program": "our DFT code", "energy_above_hull_meV_per_atom": 34, "band_gap_eV": 3.14, "band_gap_with_spin_orbit_eV": 2.86, "magnetic_order_without_4f_moments": "none"}, "notes_on_the_results": {"notes": ["The gap with spin–orbit coupling is HSE06's, less the 0.28 eV that the coupling takes from the gap in VASP's r²SCAN on this structure. That is only an estimate, and may be too wide, since VASP's band edges weren't searched for. The least direct gap with it is estimated in the same way. The coupling can't be added in our DFT code, since our PAW files with 4f electrons in the core are only scalar-relativistic.", "The remaining notes are on the crystal's structure and ground state.", "The ground state's band edges weren't searched for again with spin–orbit coupling, so its gap with that may be too wide."]}, "run_times": {"this_property": ["Our DFT code, HSE06 single point with band energies (9 atoms, 3×3×3 k-mesh, bands at 4 k-points): 1.8 min on 16 vCPUs (Intel Xeon)."]}}